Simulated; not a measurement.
{"formula": "ZrIrIn2", "space_group": "Cmcm", "property": "Bader charges", "method": {"name": "r²SCAN, with Bader's analysis of the density", "program": "our DFT code", "known_error": "In our tests on over 100 crystals, our DFT code's and VASP's mean charges of an element differed by 0.01 e in the median, and by about 0.3 e at most, in perchlorates, where our DFT code's match a calculation with all the electrons."}, "notes": ["A Bader charge is not an oxidation state: in a salt it's usually smaller, and in an alloy it also counts how the atoms share the space.", "Our own script averages the atoms' charges, and gives any maximum of the density on a bond between two like atoms of a non-metal or metalloid to those atoms.", "Electrons between the atoms, as in an electride, count as an atom's unless the density has a maximum there.", "The values leave out spin–orbit coupling."], "structure": {"cell": {"a": 3.68, "b": 10.434, "c": 8.499}, "sites": [["Zr", "4c", 0, 0.0649, 0.25], ["Ir", "4c", 0, 0.7498, 0.25], ["In", "8f", 0, 0.3639, 0.0484]], "relaxed_in": "r²SCAN", "starting_structure": "a calculated one from the Alexandria database"}, "values": {"mean_charges_e": {"Zr": 1.55, "Ir": -1.71, "In": 0.08}, "mean_basin_volumes_Å3": {"Zr": 15.9, "Ir": 24.2, "In": 20.8}}, "ground_state": {"method": "r²SCAN", "program": "our DFT code", "energy_above_hull_meV_per_atom": 93, "magnetic_order": "none"}, "run_times": {"this_property": ["Our DFT code, r²SCAN single point with Bader charges (8 atoms, 600 k-points): 52 s on 4 vCPUs (Intel Xeon)."]}}